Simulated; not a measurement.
{"formula": "Na3In3IrO8", "space_group": "R-3m", "property": "refractive index and optical absorption", "method": {"name": "r²SCAN by independent particles, moved to HSE06's gap, without excitons, local fields, phonons or spin–orbit coupling", "program": "dft", "known_error": "We have no test on magnets, and in our tests on 54 other crystals with direct gaps over 1.2 eV, it missed the refractive index measured below the gap by 3% on average."}, "notes": ["Spin–orbit coupling, which is left out, may change the gap and this spectrum.", "The onsets share the error of HSE06's gap. In our one test on a magnet of a 4d or 5d metal HSE06's gap was about 2 eV wider than the measured one, and in 44 magnetic insulators of 3d metals it missed by 0.7 eV on average.", "The remaining notes are on the crystal's structure and ground state.", "The magnetic orders were compared without spin–orbit coupling, which is strong on Ir, and can change which is lowest.", "r²SCAN can choose the wrong magnetic order, or give one to a crystal that really has none."], "caution": "Some of these results are doubtful; see the notes after them.", "values": {"refractive_index_at_long_wavelengths": 2.02, "electronic_permittivity": 4.07, "refractive_index_at_589_nm": 1.83, "refractive_index_at_589_nm_by_polarisation": {"across c": 1.9, "along c": 1.67}, "birefringence_at_long_wavelengths": 0.236, "birefringence_at_589_nm": 0.23, "abbe_number": null, "onset_of_direct_absorption_at_1_per_μm_eV": 1.53, "onset_above_band_gap_eV": 0.12, "onset_of_direct_absorption_at_10_per_μm_eV": 3.61, "direct_absorption_at_589_nm_per_μm": 0.55, "efficiency_of_an_ideal_solar_cell_0.5_μm_thick_by_direct_absorption_percent": 16.3}, "structure": {"cell": {"a": 6.441, "c": 16.219}, "sites": [["Na", "9d", 0.5, 0, 0.5], ["In", "9e", 0.5, 0, 0], ["Ir", "3a", 0, 0, 0], ["O", "6c", 0, 0, 0.2622], ["O", "18h", 0.1548, 0.8452, 0.0661]], "relaxed_in": "r²SCAN", "starting_structure": "a calculated one from the Alexandria database"}, "ground_state": {"method": "r²SCAN", "program": "dft", "energy_above_hull_meV_per_atom": 36, "magnetic_order": "ferromagnetic", "kind_of_order_is_decided_in_this_method": false}, "notes_on_the_results": {"notes": ["Every transition is moved up by 1.16 eV, which makes the least direct gap 1.49 eV, as in HSE06. The band gap in HSE06 is 1.41 eV, and without phonons nothing is absorbed between the two.", "The transition across r²SCAN's least direct gap, at Γ, is forbidden or nearly so: its Kane energy 2|p|²/m is under 0.01 eV. The first transition at that point whose mean Kane energy is 1 eV or more lies 2.26 eV higher.", "Some polarisation reaches 1 per μm at 1.52 eV, and at 1.69 eV all of them do, a spread of 0.17 eV. By axis, it is first reached at 1.52 eV across c and 1.69 eV along c.", "Up to 8 eV, the mean ε₂, smoothed by 0.1 eV, has peaks of 1.1 at 1.7 eV, 3.1 at 3.8 eV, 5.1 at 6.9 eV and 4.9 at 7.5 eV.", "Light of 589 nm lies above the direct gap, so the index there is the real part of a complex one, which we haven't tested and which can change fast with the wavelength. The mean index rises by 0.0312 from 656 to 486 nm, for an Abbe number of 26.9, which doesn't count, since the crystal absorbs at or near those wavelengths.", "Sunlight (AM1.5G) offers 32.3 mA/cm² above the band gap of 1.41 eV, of which a film 500 nm thick on a mirror, with no reflection at its front, absorbs 16.2 by direct transitions. With only the radiative loss of a perfect absorber with that gap, a film's efficiency would be 16.3%. That is as uncertain as the absorption near the edge.", "The shift exceeds the gap that it corrects, so the strength of the absorption near the edge is uncertain. Where that absorption is strong, the index is uncertain too, even at long wavelengths. In a magnet one shift for all transitions is crude, and those within an ion's own shell, which colour many such crystals, are missing. If p, d or f levels of Ir form a band edge, spin–orbit coupling mixes them, which can brighten a weak or forbidden transition, though not one that parity forbids, and can shrink the spread between polarisations.", "HSE06 can hold up moments and open a false gap in a compound of a 4d or 5d metal that is really a metal, as many ruthenates and molybdates are.", "The remaining notes are on the crystal's structure and ground state.", "The magnetic order is undecided, since the lowest states are too close to rank with confidence.", "Without a U, the gap in r²SCAN of a compound with moments on an open d shell can be several times too narrow.", "Spin–orbit coupling takes the ground state's largest spin moment from 0.51 to 0.24 μB."]}, "run_times": {"this_property": ["HSE06 single point with band energies (15 atoms, 50 k-points, bands at 2 k-points, spin-polarised): 49 s on 16 vCPUs (Intel Xeon).", "r²SCAN single point with independent-particle optics (15 atoms, 6×6×6 k-mesh, 115 bands, k·p interpolation between the k-points, spin-polarised): 2.2 min on 4 vCPUs (Intel Xeon).", "r²SCAN single point with independent-particle optics (15 atoms, 6×6×6 k-mesh, 1 k-point for the optics, 23 empty bands, spin-polarised): 87 s on 4 vCPUs (Intel Xeon).", "Together these used 28 vCPU-minutes."]}}